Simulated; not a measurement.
{"formula": "InNb4S8", "space_group": "F-43m", "property": "orbital make-up of the electronic states", "method": {"name": "r²SCAN, with Löwdin's projections of the states", "program": "our DFT code", "known_error": "In our tests on 61 crystals, our DFT code and VASP agreed within 0.05 eV on a centre and 1 point on a share nine times in ten, but another choice of orbitals often changes a share by 10 to 60% of itself, and typically moves a centre by 0.1 eV, or by 0.3 for an early metal's d and 0.7 for a metal's p."}, "notes": ["Our DFT code projects the states on free atoms' orbitals, made orthogonal by Löwdin's method, and our own script averages over energy, so counts and shares are approximate.", "A shell's centre is the mean energy of the middle 80% of its filled states, over all its element's atoms, and its marks are the means around their 10% and 90% points. Its count includes its share of the bonds, so a formally empty shell has one too.", "Energies are from the Fermi level, and states are counted down to −17 eV. A shell may have gaps between its marks, so its centre is a mean and needn't be a level. Weight in a distant band can pull a mark far out, and the centre too.", "Densities of states are of both spins, and are converged to about 5%, except beside narrow peaks and in dips. Those at the Fermi level are averaged over about 0.1 eV, so beside a steep edge they take in its tail.", "The rest of the states lies in shells that aren't named, such as most elements' outer s, or in no orbital, as between the atoms. Most metals' empty p shells aren't projected on, so their neighbours' counts and shares take in part of that weight.", "These states are calculated without spin–orbit coupling, which would split In 5p."], "caution": "The crystal's structure or ground state is in some doubt; see the notes after the results.", "values": {"filled_shells": {"In 5s": {"electrons_per_atom": 1.0, "centre_eV": -7.76, "lower_mark_eV": -14.2, "upper_mark_eV": -3.8}, "In 5p": {"electrons_per_atom": 1.5, "centre_eV": null, "lower_mark_eV": null, "upper_mark_eV": -2.5}, "Nb 4d": {"electrons_per_atom": 4.0, "centre_eV": null, "lower_mark_eV": null, "upper_mark_eV": -0.6}, "S 3p": {"electrons_per_atom": 4.5, "centre_eV": -3.99, "lower_mark_eV": -5.9, "upper_mark_eV": -2.3}}, "states_at_the_fermi_level_per_eV_per_atom": 0.54, "mean_states_per_eV_per_atom_in_ranges_from_the_fermi_level": {"−1.5 to 0 eV": 0.34, "−0.3 to 0 eV": 0.26, "0 to 0.3 eV": 1.25, "0 to 1.5 eV": 0.31}, "shares_at_the_fermi_level_percent": {"Nb 4d": 82, "S 3p": 12, "In 5p": 1, "the rest": 5}, "states_at_the_fermi_level_per_eV_per_atom_of_its_element": {"In 5s": 0.007, "In 5p": 0.1, "Nb 4d": 1.44, "S 3p": 0.1}}, "structure": {"cell": {"a": 10.186}, "sites": [["In", "4a", 0, 0, 0], ["Nb", "16e", 0.3956, 0.3956, 0.3956], ["S", "16e", 0.1387, 0.1387, 0.1387], ["S", "16e", 0.63, 0.63, 0.63]], "relaxed_in": "r²SCAN", "starting_structure": "a calculated one from the Alexandria database"}, "ground_state": {"method": "r²SCAN", "program": "our DFT code", "energy_above_hull_meV_per_atom": 33, "magnetic_order": "none"}, "notes_on_the_results": {"notes": ["Part of In 5p lies far down, among the s bands, which pull its lower mark down to −13.9 eV, and can pull its centre too, which comes out at −7.32 eV, so neither is given as a value.", "Part of Nb 4d lies far down, among the s bands, which pull its lower mark down to −9.0 eV, and can pull its centre too, which comes out at −3.37 eV, so neither is given as a value.", "Within 1.5 eV of the Fermi level the density of states, per eV and atom and averaged over about 0.1 eV, is highest (1.53) at +0.20 eV. It stays above half of that from +0.08 to +0.33 eV. Unaveraged, it is under 0.002, as in a gap or a very light band, from about +0.33 to +1.33 eV.", "The remaining notes are on the crystal's structure and ground state.", "The crystal lies 33 meV per atom above another structure of this formula, one built by analogy with a form of NiNb₄S₈, in space group P6_3/mmc.", "The ground state's Fermi level lies about 0.2 eV above a gap of about 0.4 eV, with 1 electron between them for every 13 atoms."]}, "run_times": {"this_property": ["Our DFT code, r²SCAN single point with density of states (13 atoms, 6×6×6 k-mesh, 11×11×11 k-mesh for the density of states): 21 s on 16 vCPUs (Intel Xeon)."]}}